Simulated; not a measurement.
{"formula": "C14H13N3O3", "space_group": "Cc", "property": "band gap", "method": {"name": "HSE06, without phonons or spin–orbit coupling, but for the values that name the coupling", "program": "dft", "known_error": ""}, "notes": ["HSE06's band edges were sought on its k-mesh, at points where the ground state's bands lie at or near their edges, and where its own levels pointed to a narrower gap. So a place that symmetry doesn't fix is usually taken from those bands, and is only rough.", "Coordinates of k are in the reciprocal axes of the conventional cell."], "values": {"band_gap_eV": 2.64, "gap_type": "indirect, but nearly direct", "valence_top_at": "Γ", "conduction_bottom_at": "near k = (0.67, 0, −0.17)", "least_direct_gap_eV": 2.67, "least_direct_gap_at": "near k = (0.44, 0, −0.11)", "band_gap_with_spin_orbit_eV": 2.64}, "structure": {"cell": {"a": 14.575, "b": 12.156, "c": 7.421, "beta": 115.05}, "sites": [["C", "4a", 0, 0.0246, 0], ["C", "4a", 0.0087, 0.1991, 0.8597], ["C", "4a", 0.0292, 0.2663, 0.3904], ["C", "4a", 0.0564, 0.3773, 0.4016], ["C", "4a", 0.0964, 0.0451, 0.1467], ["C", "4a", 0.1041, 0.2132, 0.013], ["C", "4a", 0.1539, 0.4088, 0.553], ["C", "4a", 0.3375, 0.0968, 0.0132], ["C", "4a", 0.3521, 0.408, 0.1842], ["C", "4a", 0.3743, 0.1975, 0.5999], ["C", "4a", 0.3984, 0.0839, 0.6171], ["C", "4a", 0.4397, 0.2701, 0.7403], ["C", "4a", 0.454, 0.396, 0.3538], ["C", "4a", 0.4895, 0.0477, 0.7638], ["H", "4a", 0.0099, 0.4615, 0.7776], ["H", "4a", 0.0806, 0.2086, 0.497], ["H", "4a", 0.1344, -0.0142, 0.2641], ["H", "4a", 0.1477, 0.2875, 0.0241], ["H", "4a", 0.1927, 0.3492, 0.6714], ["H", "4a", 0.2457, 0.1821, 0.3547], ["H", "4a", 0.2716, 0.1346, 0.8959], ["H", "4a", 0.3081, 0.4672, 0.8257], ["H", "4a", 0.3396, 0.1184, 0.1579], ["H", "4a", 0.4053, 0.1259, 0.0009], ["H", "4a", 0.4179, 0.3557, 0.7255], ["H", "4a", 0.4634, 0.4474, 1.0014], ["H", "4a", 0.4759, 0.2393, 0.2451], ["O", "4a", 0.2901, 0.2378, 0.4557], ["O", "4a", 0.3257, 0.0191, 0.4828], ["O", "4a", 0.3298, 0.3526, 0.0312], ["N", "4a", 0.1473, 0.1375, 0.1549], ["N", "4a", 0.1962, 0.4991, 0.0469], ["N", "4a", 0.2894, 0.4843, 0.2022]], "relaxed_in": "r²SCAN+rVV10", "starting_structure": "a measured one from the Crystallography Open Database"}, "ground_state": {"method": "r²SCAN+rVV10", "program": "dft", "energy_above_hull_meV_per_atom": 256, "band_gap_eV": 1.93, "magnetic_order": "none"}, "notes_on_the_results": {"notes": ["At their nearest, the two edges' k-points lie 0.29 Å⁻¹ apart.", "Spin–orbit coupling doesn't change the gap in r²SCAN on this structure, and so is taken not to change HSE06's.", "The remaining notes are on the crystal's structure and ground state.", "Its volume ends 7% smaller than in the measured structure from which it began. The calculation leaves out thermal and zero-point expansion."]}, "run_times": {"this_property": ["HSE06 single point with band energies (66 atoms, 18 k-points, bands at 6 k-points): 78 s on 32 vCPUs (Intel Xeon).", "r²SCAN single point, 2 runs (66 atoms): 13 s (18 k-points) and 32 s (75 k-points) on 16 vCPUs (Intel Xeon).", "r²SCAN single point with band energies, 3 runs (66 atoms, 18 k-points): from 28 s (bands at 31 k-points) to 53 s (bands at 51 k-points) on 16 vCPUs (Intel Xeon), summing to 1.9 min.", "r²SCAN+SOC single point with band energies (66 atoms, 18 k-points, with a search for the band edges over many further k-points): 93 s on 16 vCPUs (AMD EPYC).", "Together these used 1.8 vCPU-hours.", "Of these, the runs added for a study of the band edges with spin–orbit coupling (methods run: r²SCAN, r²SCAN+SOC) used 67 vCPU-minutes.", "A calculation may also rest on runs that weren't added for it."]}}